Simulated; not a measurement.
{"formula": "Rb2PaMoO6", "space_group": "I4/mmm", "property": "magnetic ground state among collinear orders", "method": {"name": "r²SCAN", "program": "dft", "known_error": "On insulators without a U in our tests, it told rightly whether a magnet has a net moment or is an antiferromagnet in 124 of 135, missed measured ordered moments by 0.4 μB on average, and gave an order to 9 of 22 that really have none. Its competing phases and elements may have used any of our builds. Put on one zero, their energies agreed within 0.13 meV per atom in nine of ten, but about one magnetic run in fifty ended in another state."}, "notes": ["The moments are spins alone, and a site's is that within a sphere whose radius is about 0.4 of its atom's shortest bond. That holds only a third to three quarters of a 4d or 5d ion's spin.", "The values with spin–orbit coupling rest on a further run, with no atom moved and the spins started along c. All the others leave it out.", "Few compounds of Pa have been made, so a missing competing phase is likelier than usual."], "caution": "Some of these results are doubtful; see the notes after them.", "structure": {"cell": {"a": 5.917, "c": 8.457}, "sites": [["Rb", "4d", 0, 0.5, 0.25], ["Pa", "2a", 0, 0, 0], ["Mo", "2b", 0, 0, 0.5], ["O", "4e", 0, 0, 0.2778], ["O", "8h", 0.2549, 0.2549, 0]], "relaxed_in": "r²SCAN", "starting_structure": "a calculated one from the Alexandria database"}, "values": {"magnetic_order": "antiferromagnetic", "kind_of_order_is_decided_in_this_method": true, "net_moment_μB_per_formula_unit": 0.0, "site_moments_μB": {"Mo": [0.45, -0.45]}, "with_spin_orbit": {"sizes_of_spin_moments_μB": {"Mo": 0.45}}, "without_it_on_the_same_k_points": {"sizes_of_spin_moments_μB": {"Mo": 0.45}}, "list_of_orders": [{"order": "the ground state's order (spins opposed in all of the Mo–Mo pairs at 5.92 Å and half at 5.94 Å)", "energy_meV_per_magnetic_atom": -33}, {"order": "spins opposed in half of the Mo–Mo pairs at 5.92 Å and half at 5.94 Å", "energy_meV_per_magnetic_atom": -13.3}, {"order": "parallel spins", "energy_meV_per_magnetic_atom": 0}, {"order": "spins opposed in none of the Mo–Mo pairs at 5.92 Å and all at 5.94 Å", "energy_meV_per_magnetic_atom": 5.5}]}, "ground_state": {"method": "r²SCAN", "program": "dft", "energy_above_hull_meV_per_atom": 93}, "notes_on_the_results": {"notes": ["By their coarse meshes of k-points, the list's energies can be several meV off.", "Spins are opposed in all of the Mo–Mo pairs at 5.92 Å and in half at 5.95 Å. The spins form alternating (110) layers, 4.2 Å apart.", "This is the lowest state found from five collinear starts. The list's distances and energies, per Mo, are from rougher runs with fewer k-points, on the structure relaxed from parallel spins. With the two compared states relaxed and with the full k-points, this state lies 35 meV per Mo below parallel spins. The list leaves out the state without moments, which lies at +189. In the list, the states at 0 and +5.5 are metals.", "Without a U, the gap in r²SCAN of a compound with moments on an open d shell can be several times too narrow."]}}